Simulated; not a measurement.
{"formula": "LiTaF6", "space_group": "R-3", "property": "point defect", "of": {"defect": "Ti on Ta's site"}, "method": {"name": "r²SCAN supercell at one k-point, searched from several starting structures in PBEsol, corrected for its size, and set against HSE06's band edges", "program": "VASP 6.6.1, with our DFT code for the band edges and the permittivity, and pydefect 0.10.1 for the correction", "known_error": "Twenty-four acceptors' levels were 0.26 eV from measured ones on average, and mostly too deep; formation energies were 0.5 eV off for Schottky and Frenkel pairs, nearly all in halides, and a like calculation of neutral oxygen vacancies was 0.8 eV off."}, "notes": ["Charges from +1 to −1 were calculated, in a supercell of 64 atoms whose images lie 10.4 Å apart. There, at one mean-value k-point, away from Γ, VASP relaxed twelve defect structures with PBEsol, and then, with r²SCAN, the best at each charge that the defect held. A relaxation stops, often at its first step in the second functional, once it is predicted to gain under 4 meV more in the first or 8 meV in the second, and that gain is counted. One that runs out of steps may have up to 50 meV left. The size correction (after Kumagai and Oba) uses a static permittivity of 6.0 to 6.3 by axis.", "The band edges are HSE06's, by our DFT code, 8.6 eV apart. Aligned by the mean electrostatic potential, HSE06's valence-band top lies 1.07 eV below r²SCAN's, and its conduction-band bottom 0.47 eV above r²SCAN's, whose gap is 7.08 eV with the supercell's settings. These values leave out spin–orbit coupling, which narrows the ground state's gap by 0.15 eV. Unless it is said below, a deep level stays put while those edges move, so its depth changes by that edge's shift.", "Each charge's spin was chosen at a k-point that splits degenerate levels, and in PBEsol unless another came close there, so a higher one may be the true one. This Ti has no valence electron left to give once the defect's charge is −1, so at +1 the further holes are on the host's atoms. Only the nearest neighbours are listed, so longer bonds may be left out.", "The remaining notes are on the crystal's structure and ground state.", "The gap of a halide in r²SCAN is typically 25 to 35% too narrow, by our tests.", "With spin–orbit coupling a gap in r²SCAN is usually too narrow, so it needn't be nearer the real one than the gap without."], "caution": "Some of these results are doubtful; see the notes after them.", "values": {"stable_charges": null, "transition_levels": null, "formation_energy_with_fermi_level_at_valence_band_top_eV": null, "formation_energy_with_fermi_level_in_mid_gap_eV": null}, "structure": {"cell": {"a": 5.205, "c": 13.618}, "sites": [["Li", "3a", 0, 0, 0], ["Ta", "3b", 0, 0, 0.5], ["F", "18f", 0.0088, 0.4023, 0.2475]], "relaxed_in": "r²SCAN", "starting_structure": "a calculated one from the Materials Project"}, "ground_state": {"method": "r²SCAN", "program": "our DFT code", "energy_above_hull_meV_per_atom": 0, "magnetic_order": "none"}, "notes_on_the_results": {"notes": ["The defect's levels aren't settled, since at a charge of −1 a run didn't finish or didn't settle.", "The study goes on without counting those runs of the defect, so none of the numbers below is settled. As the Fermi level rises through the gap, the defect's charge goes from +1 to 0, then −1. (+1/0) lies 1.16 eV above the valence-band top and 7.46 eV below the conduction-band bottom. (0/−1) lies 2.63 eV above the valence-band top and 5.98 eV below the conduction-band bottom.", "At a charge of −1, it has 6 F at 1.88 Å, where Ta had 6 F at 1.91 Å. At a charge of 0, with one unpaired electron and 96% of the atoms' spin on two F, it has 6 F at 1.80 to 2.03 Å, where Ta had 6 F at 1.91 Å, and lies 0.3 Å off the site. At a charge of +1, it has 4 F at 1.75 to 1.78 Å, where Ta had 6 F at 1.91 Å (of which 2 F are now 2.60 to 2.65 Å away), and lies 0.7 Å off the site, and one F atom has moved 1.1 Å off its site, and two F have formed a bond of 1.41 Å.", "Formation energy, not settled: 0.11 eV with the Fermi level in mid-gap (0.62 eV at the valence-band top and −4.20 eV at the conduction-band bottom), under the conditions of growth that favour the defect most, with chemical potentials, counted from the elements at 0 K, of −13.75 eV for Ti and −15.76 eV for Ta, in equilibrium with F₂ gas at 1000 K and 1 bar, solid TiF₄ from the Materials Project and solid Li₂TiF₆ from the Materials Project. Where the energy is below zero, the defect would form until it had moved the Fermi level.", "At a charge of 0 the defect can capture an electron from the conduction-band bottom, which frees 5.98 eV. Its luminescence isn't settled, since its levels aren't, so these numbers are only for information. The atoms then move, by 4.2 amu^½ Å in mass-weighted distance, and give 2.92 eV to phonons, so the emission peaks at 3.06 eV. Of that relaxation, 0.67 eV is the correction for the cell's size, mostly for the ions' polarisation beyond it. The motion and its forces are only those within the cell. By the forces that set off that motion, the phonons' mean energy is 55 meV, and so the Huang–Rhys factor is 53. That makes the band 0.94 eV wide at half its height in the cold, and 1.06 eV at 300 K. The two states' parabolas cross 0.80 eV up, which is the classical barrier to capture without light. Any error in HSE06's gap passes into these energies.", "At a charge of −1 at least one starting structure didn't settle, or rearranged the whole cell, and is left out. Where Ti has a partly filled d or f shell, its levels are less sure, since r²SCAN misplaces such a shell. The spin isn't settled, since with two unpaired electrons the charge of +1 lies only about 0.07 eV higher than with none."]}, "run_times": {"this_property": ["Our DFT code, r²SCAN single point (8 atoms, 98 k-points): 5 s on 4 vCPUs (AMD EPYC).", "Our DFT code, HSE06 single point with band energies (8 atoms, 4×4×4 k-mesh, bands at 1 k-point): 12 s on 16 vCPUs (AMD EPYC).", "Our DFT code, r²SCAN single point with band energies (8 atoms, 6×6×6 k-mesh, bands at 4 k-points): 6 s on 4 vCPUs (AMD EPYC).", "Our DFT code, r²SCAN DFPT Γ-point phonons, permittivity and Born charges with their ground state (8 atoms, 98 k-points, further k-points of its own for the field's response): 13 s on 16 vCPUs (AMD EPYC).", "pydefect, finite-size charge corrections, 13 runs: 2 to 3 s each on 4 vCPUs, summing to 30 s.", "Its runs, timed or not, include those on the perfect crystal, and any on an element, but not those behind its hull of competing phases."]}}